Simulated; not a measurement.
{"formula": "Na3AlSb2", "space_group": "Ibam", "property": "Mössbauer parameters", "of": {"nucleus": "121Sb"}, "method": {"name": "r²SCAN+rVV10", "program": "dft", "known_error": "In our tests its isomer shifts missed 16 measured ones by 0.5 mm/s on average, and its quadrupole couplings missed 83 measured ones of various elements, three of them Sb's, by 10% in the median."}, "notes": ["The parameters are for atoms at rest. Velocities are for the γ ray of 37.13 keV. The coupling is eQVzz, for the ground level's tabulated quadrupole moment Q of −543 mb (Stone, IAEA, INDC(NDS)-0833, 2021).", "The isomer shift is against InSb, from the density at the nucleus by a straight line that is fitted to the measured shifts of 16 sites. In our tests that line put InSb itself at +0.47 mm/s, and not at zero. How well it ranks similar crystals hasn't been tested.", "Spin–orbit coupling is left out, which can move the gradients at and beside Sb. In our tests it moved some heavy elements' by next to nothing, and Bi's in Bi₂Se₃ by over half.", "The remaining notes are on the crystal's structure and ground state.", "Without spin–orbit coupling, a narrow gap in r²SCAN+rVV10 of a compound of Sb, Te, Hg or Tl can be too wide as well as too narrow.", "With spin–orbit coupling a gap in r²SCAN+rVV10 is usually too narrow, so it needn't be nearer the real one than the gap without."], "structure": {"cell": {"a": 6.63, "b": 14.864, "c": 6.708}, "sites": [["Na", "4a", 0, 0, 0.25], ["Na", "8j", 0.2433, 0.1772, 0], ["Al", "4b", 0.5, 0, 0.25], ["Sb", "8j", 0.2074, 0.3878, 0]], "relaxed_in": "r²SCAN+rVV10", "starting_structure": "a calculated one from the Alexandria database"}, "values": {"sites": {"Sb": {"isomer_shift_mm_per_s": 0.88, "quadrupole_coupling_mm_per_s": 6.58, "Vzz_1e21_V_per_m2": -15.0, "asymmetry": 0.05, "Vzz_axis": "at 87° to its shortest bond (to Al)"}}}, "ground_state": {"method": "r²SCAN+rVV10", "program": "dft", "energy_above_hull_meV_per_atom": 0, "magnetic_order": "none"}, "notes_on_the_results": {"notes": ["By Löwdin's projections, Sb's valence shell holds 1.62 s and 4.26 p electrons, of which the p orbital along the axis of Vzz holds 1.61 electrons, and the two across it 1.32 each on average. These counts move charge from anions to cations, so they compare only between sites with like neighbours, and to about 0.03 electron. In our tests such counts followed large changes of a gradient, but not always those of about 10%. In a few test crystals an s electron was worth about −19 mm/s of shift, and a p electron +1."]}, "run_times": {"this_property": ["r²SCAN+rVV10 single point with electric field gradients (12 atoms, 128 k-points): 44 s on 4 vCPUs (Intel Xeon).", "r²SCAN+rVV10 single point (12 atoms, 128 k-points): 59 s on 4 vCPUs (Intel Xeon).", "Together these used 6.9 vCPU-minutes."]}}